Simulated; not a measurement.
{"formula": "Cs3Rb2AuBi2", "space_group": "R-3m", "property": "spin–orbit splittings at the band edges", "method": {"name": "r²SCAN with spin–orbit coupling", "program": "dft", "known_error": "In our tests on 11 semiconductors with no atom heavier than tellurium, r²SCAN's split-off energies were typically 5% under the measured ones (in Carrier and Wei, arXiv:cond-mat/0403409), while its gaps are usually too narrow, and its spin splittings have had only one test against measurement (Sakano et al., arXiv:1205.3005)."}, "notes": ["The bands, and so the gap, were made self-consistent with spin–orbit coupling, with no atom moved.", "The crystal has an inversion, which with time reversal keeps every level twofold, so no band's spins are split.", "Coordinates of k are in the reciprocal axes of the conventional cell.", "The remaining notes are on the crystal's structure and ground state.", "Without spin–orbit coupling, the gap in r²SCAN+rVV10 of a compound of Pb, Bi or Po can be far wider than the real one, as it is in PbTe and Bi₂Te₃.", "With spin–orbit coupling a gap in r²SCAN+rVV10 is usually too narrow, so it needn't be nearer the real one than the gap without."], "caution": "Some of these results are doubtful; see the notes after them.", "structure": {"cell": {"a": 6.353, "c": 29.999}, "sites": [["Cs", "3a", 0, 0, 0], ["Cs", "6c", 0, 0, 0.1396], ["Rb", "6c", 0, 0, 0.2839], ["Au", "3b", 0, 0, 0.5], ["Bi", "6c", 0, 0, 0.4086]], "relaxed_in": "r²SCAN+rVV10", "starting_structure": "a guess, made by putting other elements into another crystal's structure, and relaxing or resizing it with learned potentials"}, "values": {"r²SCAN_gap_without_the_coupling_eV": 1.01, "r²SCAN_gap_with_the_coupling_eV": 0.64, "valence_top_at": "zone-boundary point k = (0, 0, 1.5)", "conduction_bottom_at": "Γ", "valence_spin_splitting_meV": 0, "valence_spin_splitting_coefficient_α_eV_Å": 0, "conduction_spin_splitting_meV": 0, "conduction_spin_splitting_coefficient_α_eV_Å": 0}, "ground_state": {"method": "r²SCAN+rVV10", "program": "dft", "energy_above_hull_meV_per_atom": 0, "magnetic_order": "none"}, "notes_on_the_results": {"notes": ["In so narrow a gap the coupling may have inverted the bands, which this calculation doesn't check.", "Without the coupling, the valence edge at the zone-boundary point k = (0.5, 0, 0.5) has three levels within 556 meV. With it, the second pair of levels there lies 543 meV lower than the first, and the third 867 meV lower. The closest fit to one threefold level has a split-off energy of 569 meV, with the reverse of the coupling's sign in p orbitals. That doesn't count as a value, since levels so far apart may be unrelated, and fit by chance.", "Without the coupling, the conduction edge isn't a threefold level that lies clear of the other bands, so it gets no split-off energy."]}, "run_times": {"this_property": ["r²SCAN single point, 2 runs (8 atoms): 11 s (36 k-points) and 20 s (108 k-points) on 4 vCPUs (Intel Xeon).", "r²SCAN single point with band energies, 2 runs (8 atoms, 36 k-points): 21 s (bands at 19 k-points) and 27 s (bands at 40 k-points) on 4 vCPUs (Intel Xeon).", "r²SCAN+SOC single point with band energies (8 atoms, 36 k-points, with a search for the band edges over many further k-points): 6 s on 16 vCPUs (AMD EPYC).", "Together these used 6.9 vCPU-minutes."]}}